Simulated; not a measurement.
{"formula": "SiC", "space_group": "P6_3mc", "property": "band gap", "method": {"name": "HSE06, without phonons or spin–orbit coupling, but for the values that name the coupling", "program": "dft", "known_error": "In our tests on 150 semiconductors to which it gave 1 to 4 eV, HSE06 missed the measured gap by 0.3 eV on average, and was up to about 1 eV too narrow in ionic ones."}, "caution": "The crystal's structure or ground state is in some doubt; see the notes after the results.", "values": {"band_gap_eV": 2.91, "gap_type": "indirect", "valence_top_at": "Γ", "conduction_bottom_at": "M", "least_direct_gap_eV": 4.12, "least_direct_gap_at": "M", "band_gap_with_spin_orbit_eV": 2.9}, "measured": ["The measured band gap is 3.02 eV, an indirect gap, less the exciton's binding energy, at 4.2 K, by photoluminescence, taken here to be of the form with space group P6_3mc (quoted by Ayalew, 2004).", "A measured gap includes the effects of vibrations and of spin–orbit coupling, which usually narrow it, and an optical one is lower again by the exciton's binding. Where the gap is indirect, a value that isn't said to be direct or indirect may be the lowest direct gap.", "Measured: band gap 3.02 eV (6H, indirect).", "Measured: band gap 2.86 eV (6H, 300 K).", "Measured: band gap 3.03 eV (6H).", "Measured on SiC (3C, F-43m): smallest direct gap 6.0 eV (298 K).", "Measured on SiC (cubic, F-43m): smallest direct gap 6.0 eV (300 K)."], "structure": {"cell": {"a": 3.079, "c": 15.106}, "sites": [["Si", "2a", 0, 0, 0], ["Si", "2b", "1/3", "2/3", 0.1668], ["Si", "2b", "1/3", "2/3", 0.8333], ["C", "2a", 0, 0, 0.3746], ["C", "2b", "1/3", "2/3", 0.0418], ["C", "2b", "1/3", "2/3", 0.7083]], "relaxed_in": "r²SCAN", "starting_structure": "a measured one from the Crystallography Open Database"}, "ground_state": {"method": "r²SCAN", "program": "dft", "energy_above_hull_meV_per_atom": 0, "band_gap_eV": 2.39, "magnetic_order": "none"}, "notes_on_the_results": {"notes": ["The gap with spin–orbit coupling is HSE06's, less the 0.01 eV that the coupling takes from the gap in r²SCAN on this structure.", "The remaining notes are on the crystal's structure and ground state.", "One structure of this formula that might lie lower, SiC (a second form in space group R3m, with 98 atoms in its primitive cell), went uncalculated, so the energy above the hull may be too low."]}, "run_times": {"this_property": ["HSE06 single point (12 atoms, 128 k-points): 20 s on 16 vCPUs (Intel Xeon).", "r²SCAN+SOC single point with band energies (12 atoms, 128 k-points, with a search for the band edges): 42 s on 16 vCPUs (AMD EPYC).", "Together these used 17 vCPU-minutes.", "Of these, the runs added for a study of the band edges with spin–orbit coupling used 11 vCPU-minutes."]}}